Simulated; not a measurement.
{"formula": "BS2", "space_group": "P2_1/c", "property": "point defect", "of": {"defect": "Br on S's site", "site": ["S", "4e", 0.245, 0.0329, 0.2728]}, "method": {"name": "r²SCAN+rVV10 supercell at one k-point, searched from several starting structures in PBEsol, corrected for its size, and set against HSE06's band edges", "program": "VASP 6.6.1, with our DFT code for the band edges and the permittivity, and pydefect 0.10.1 for the correction"}, "notes": ["Charges from +1 to −1 were calculated, in a supercell of 72 atoms whose images lie 10.5 Å apart. There, at one mean-value k-point, away from Γ, VASP relaxed 14 defect structures with PBEsol, and then, with r²SCAN+rVV10, the best at each charge that the defect held. A relaxation stops, often at its first step in the second functional, once it is predicted to gain under 4 meV more in the first or 8 meV in the second, and that gain is counted. One that runs out of steps may have up to 50 meV left. The size correction (after Kumagai and Oba) uses a static permittivity of 2.9 to 6.7 by axis. Of three sites it is on the one that is lowest at a charge of +1, by 0.11 and 0.16 eV in PBEsol. Its other charges were started only there, and on another site its levels may differ. Of the four sites that S has, only three were calculated.", "Br₂ is taken as no richer than at 1000 K and 1 bar, and all else is at 0 K.", "The remaining notes are on the crystal's structure and ground state.", "The gap in r²SCAN+rVV10 is typically 20 to 30% too narrow, by our tests."], "caution": "Some of these results are doubtful; see the notes after them.", "structure": {"cell": {"a": 6.806, "b": 10.544, "c": 7.683, "beta": 117.68}, "sites": [["B", "4e", 0.02, 0.1344, 0.2516], ["B", "4e", 0.1728, 0.6334, 0.7655], ["S", "4e", 0.0832, 0.1977, 0.759], ["S", "4e", 0.2451, 0.5857, 0.2753], ["S", "4e", 0.245, 0.0329, 0.2728], ["S", "4e", 0.3886, 0.7393, 0.7845]], "relaxed_in": "r²SCAN+rVV10", "starting_structure": "a calculated one from the Materials Cloud three-dimensional crystals database, as copied in the data set Massive Atomic Diversity"}, "values": {"host_band_gap_eV": 3.27, "stable_charges": [1, 0, -1], "transition_levels": [{"charges": "+1/0", "above_valence_band_eV": 1.08, "below_conduction_band_eV": 2.19}, {"charges": "0/-1", "above_valence_band_eV": 1.67, "below_conduction_band_eV": 1.6}], "formation_energy_with_fermi_level_at_valence_band_top_eV": {"+1": 1.45, "0": 2.52, "-1": 4.19}, "formation_energy_with_fermi_level_in_mid_gap_eV": 2.52, "growth_for_these_energies": {"favours_the_defect": "most", "chemical_potentials_from_elements_at_0_K_eV": {"Br": -1.08, "S": -0.3}, "in_equilibrium_with": ["Br₂ gas at 1000 K and 1 bar", "solid B₂S₃ from Alexandria"]}, "unpaired_electrons": {"+1": 0, "0": 1, "-1": 0}, "capture_of_a_carrier": {"charge_before": -1, "captures": "hole", "zero_phonon_line_eV": 1.67, "relaxation_energy_eV": 0.16, "mean_phonon_energy_meV": 68, "huang_rhys_factor": null, "classical_barrier_to_nonradiative_capture_eV": 3.46, "emission_peak_if_radiative_eV": 1.51, "emission_width_at_300_K_eV": 0.27}}, "ground_state": {"method": "r²SCAN+rVV10", "program": "our DFT code", "energy_above_hull_meV_per_atom": 0, "magnetic_order": "none"}, "notes_on_the_results": {"notes": ["Aligned by the mean electrostatic potential, HSE06's valence-band top lies 0.38 eV below r²SCAN+rVV10's, and its conduction-band bottom 0.23 eV above r²SCAN+rVV10's, whose gap is 2.65 eV with the supercell's settings. Unless it is said below, a deep level stays put while those edges move, so its depth changes by that edge's shift.", "At a charge of +1, it has 2 B at 2.01 Å, where S had 2 B at 1.81 Å. At a charge of 0, with one unpaired electron and 67% of the atoms' spin on one S, it has 1 B at 1.91 Å, where S had 2 B at 1.81 Å (of which 1 B is now 3.31 Å away), and one B atom has moved 1.6 Å away from the defect's site. At a charge of −1, it has 1 B at 1.90 Å, where S had 2 B at 1.81 Å (of which 1 B is now 3.27 Å away), and one B atom has moved 1.6 Å away from the defect's site.", "At a charge of −1 the defect can capture a hole from the valence-band top, which frees 1.67 eV. The atoms then move, by 2.4 amu^½ Å in mass-weighted distance, and give 0.16 eV to phonons, so the emission peaks at 1.51 eV. Of that relaxation, 0.03 eV is the correction for the cell's size, mostly for the ions' polarisation beyond it. The motion and its forces are only those within the cell. By the forces that set off that motion, the phonons' mean energy is 68 meV, and so the Huang–Rhys factor is 2.4. That makes the band 0.25 eV wide at half its height in the cold, and 0.27 eV at 300 K. The two states' parabolas cross 3.5 eV up, which is the classical barrier to capture without light. Any error in HSE06's gap passes into these energies. Stiff modes rule the phonons' mean energy, and far softer ones the atoms' motion, so that Huang–Rhys factor can't be trusted. In our tests in GaN, this method's emission peaks were 0.15 to 0.9 eV too low.", "Only the nearest neighbours are listed, so longer bonds may be left out. HSE06 often makes so wide a gap too narrow, by a few tenths of an eV or, in the widest, by over 2 eV, so levels may lie further from one edge or both than is given, and one just inside the true gap may be missed. The edges' error also passes into the formation energies of charged states, and of those with a shallow or localised carrier."], "on_the_method": {"known_error": "Twenty donors' levels were 0.15 eV from measured ones on average, but the seven deeper than 0.1 eV were 0.4 off and the worst 1.4; formation energies were 0.5 eV off for Schottky and Frenkel pairs, nearly all in halides, and a like calculation of neutral oxygen vacancies was 0.8 eV off."}}, "run_times": {"this_property": ["Our DFT code, r²SCAN single point (24 atoms, 24 k-points): 14 s on 4 vCPUs (AMD EPYC).", "Our DFT code, r²SCAN single point (24 atoms, 90 k-points): 12 s on 16 vCPUs (AMD EPYC).", "Our DFT code, r²SCAN single point with band energies, 3 runs (24 atoms, 24 k-points): from 9 s (bands at 43 k-points) to 16 s (bands at 73 k-points) on 16 vCPUs (AMD EPYC), summing to 35 s.", "Our DFT code, HSE06 single point with band energies (24 atoms, 24 k-points, bands at 3 k-points): 82 s on 32 vCPUs (AMD EPYC).", "Our DFT code, r²SCAN single point with band energies (24 atoms, 48 k-points, bands at 4 k-points): 9 s on 16 vCPUs (AMD EPYC).", "Our DFT code, r²SCAN DFPT Γ-point phonons, permittivity and Born charges with their ground state (24 atoms, 32 k-points, further k-points of its own for the field's response): 64 s on 16 vCPUs (AMD EPYC).", "pydefect, finite-size charge corrections, 14 runs: 2 to 4 s each on 4 vCPUs (AMD EPYC), summing to 37 s.", "Its runs, timed or not, include those on the perfect crystal, and any on an element, but not those behind its hull of competing phases."]}}